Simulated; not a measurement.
{"fragment": "SiN", "formula": "SiN", "face": "Rh(111)", "about": "Part of a survey of atoms and small clusters of C, B, Si and P, some with N or O, which a precursor or co-reactant might leave in the thermal atomic layer deposition of Rh on itself. The slab was cut from the crystal at rev-vdW-DF2's lattice (a = 3.811 Å), and is 6.6 Å thick, with its lowest 50% of atoms held. In rev-vdW-DF2's tests of this slab with Cl, CO and an adatom, a finer k-mesh than the energies' moved an energy of adsorption by up to 0.01 eV (0.6%), a wider cell (where the site was the same) by 0.04 eV (2.1%), and more held layers by 0.06 eV (3.0%), where the percentages are of those energies' mean size. The clean slab has no moment in rev-vdW-DF2, but r²SCAN+rVV10 has a magnetic state that is 3 meV an atom lower, which isn't used.", "method": "Plane-wave PAW DFT. rev-vdW-DF2 made the structures and vibrations, from starts that learned potentials proposed, and r²SCAN+rVV10, optB88-vdW and RPBE are single points on those structures. optB88-vdW is close kin to rev-vdW-DF2, so their agreement shows little, and RPBE has no dispersion, so it binds large fragments too weakly. A star marks what is adsorbed. Each fragment is alone in its cell on a clean face, where a film that grows is crowded and rough. Energies are electronic, with no zero-point energy unless they say so. The slab is Rh64, with its lowest 32 atoms held, in a cell of 1.01 nm² by 22.5 Å, with a dipole correction. Its k-mesh is 2×2 shifted for structures and 3×3 shifted for energies, which are extrapolated from a Gaussian smearing of 0.2 eV. Each energy had a search for lower electronic states. rev-vdW-DF2's also tested for a magnet, and the other methods have spin only where it found one. Free molecules and solids were relaxed in rev-vdW-DF2 too, in cells and meshes of their own, and each method has one cutoff for them and the slab. Atoms count as bonded within 1.22 times the sum of their covalent radii plus 0.1 Å, and hollows of different stacking aren't told apart. Wavenumbers are with the slab held still, so by the reduced mass the stretch of a bond to one of its atoms is too low, by up to about half where that atom is much the lighter.", "search": "The learned potential PET-MAD relaxed 40 starts, which were made by docking it at random sites. It then tried 16 changes to the lowest. Another learned potential relaxed 48 more starts. DFT relaxed 2 of the proposed structures.", "known_errors": ["Against 9 binding energies of H, O and small molecules on Ru, Rh and Ir, derived from measurements, the mean absolute error was 0.33 eV (29% of the mean size) in rev-vdW-DF2, 0.49 (43%) in r²SCAN+rVV10, 0.33 (29%) in optB88-vdW and 0.29 (25%) in RPBE. In rev-vdW-DF2, all of them were too strong. RPBE's error is mostly that of NH₃ and two alkanes, which it binds too weakly or not at all. In rev-vdW-DF2, 7 differences between them of over 0.2 eV (0.61 on average) were 25% off, and 100% had the right sign. So rev-vdW-DF2 missed our pass mark (0.2 eV and 25%, with differences under 50% off and 85% right in sign). Trends between faces are barely tested. No measured case had a halogen, a precursor or a large ligand, or was on Mo or a compound.", "No measured case had B, Si, P, a bare cluster or a C–C scission, and the error in an energy of formation grows with each atom.", "A random 75 early fragments were searched again, about three times as hard and from another seed. In rev-vdW-DF2 that found a state over 0.1 eV lower (3% of a mean formation energy) in 6 of them, by at most 0.8 eV. The larger ones among them had had about 50 to 65 starts on PET-MAD, where later ones have 112."], "formation_energy_eV": {"reaction": "NH3(g) + SiH4(g) → SiN* + 3.5 H2(g)", "rev-vdW-DF2": -0.61, "r²SCAN+rVV10": -0.53, "optB88-vdW": -0.53, "RPBE": 0.19, "range": "0.80 eV, 172% of their mean size (0.08 eV without RPBE)", "signs": "differ, but only by RPBE's"}, "in_rev-vdW-DF2": {"bonded": "N to 3 Rh; Si to 3 Rh", "bonds_to_the_slab_Å": {"N1–Rh(s)": [1.97, 2.03, 2.04], "Si2–Rh(s)": [2.4, 2.5, 2.53]}, "own_bonds_Å": {"N1–Si2": 1.81}, "bader_charge_e": -0.17, "bader_charges_e": {"N1": -1.21, "Si2": 1.05}, "work_function_eV": {"clean": 5.43, "with_it": 5.33}, "d_band_centre_of_the_bonded_atoms_when_clean_eV": -1.77, "largest_move_of_a_slab_atom_Å": 0.12, "wavenumbers_cm-1": "96 211 255 341 438 643", "poses_and_their_eV_above_it_on_the_structures_mesh": [["N to 3 Rh; Si to 3 Rh", 0.0], ["N to 3 Rh; Si to 3 Rh", 0.02]], "structure_Å": "N1 0.00 0.00 1.31; Si2 0.05 1.69 1.96; Rh(s) 1.42 0.78 0.07; Rh(s) 0.02 -1.56 0.12; Rh(s) -1.40 0.80 0.08; Rh(s) 0.01 3.17 0.08"}, "run_times": ["a search for a fragment's poses with the learned potential PET-MAD (66 atoms): 62 s on 16 vCPUs (AMD EPYC).", "relaxations with a learned potential, and not DFT (66 atoms): 3 s on one shared H100.", "rev-vdW-DF2 relaxation of a slab, 3 runs (64 to 66 atoms): 27 to 47 s each on 16 vCPUs (AMD EPYC).", "rev-vdW-DF2 single point on a slab, with a search for lower electronic states, 3 runs (64 to 66 atoms): 21 to 428 s each on 16 vCPUs (AMD EPYC, Intel Xeon).", "r²SCAN+rVV10 single point on a slab, with a search for lower electronic states, 2 runs (64 to 66 atoms): 103 to 436 s each on 16 vCPUs (AMD EPYC, Intel Xeon).", "optB88-vdW single point on a slab, with a search for lower electronic states, 2 runs (64 to 66 atoms): 43 to 102 s each on 16 vCPUs (AMD EPYC, Intel Xeon).", "RPBE single point on a slab, with a search for lower electronic states, 2 runs (64 to 66 atoms): 26 to 43 s each on 16 vCPUs (AMD EPYC, Intel Xeon).", "rev-vdW-DF2 force constants of an adsorbate by finite differences in the DFT code (66 atoms): 435 s on 16 vCPUs (Intel Xeon)."]}